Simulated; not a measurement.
{"formula": "UHIBr", "space_group": "R3m", "property": "one free layer's structure and bands, and the energy to peel it off the crystal", "method": {"name": "r²SCAN+rVV10, with HSE06 for the gap that is marked so", "program": "dft", "known_error": "Layers with moments or a Hubbard U are all but untested against measurement, and in our tests of r²SCAN+rVV10 on others its exfoliation energies lay within the wide scatter of measurements for three crystals and 35% under the one measurement for a fourth, the gaps of 11 monolayers were on average a fifth narrower than tunnelling spectra give on a substrate (which itself narrows them), and the ionisation energies of three dichalcogenides were within 0.15 eV of the usual values on a substrate, so that with the narrow gaps their affinities came out 0.4 to 0.6 eV too large, while wide-gap BN's ionisation energy was 1.5 eV too small. Those tests were all without HSE06."}, "notes": ["The gap is called direct or indirect in the zone of the layer's magnetic cell.", "X lies along the layer's a, and Y along its b.", "The f electrons may fill other orbitals in each run in HSE06 or with spin–orbit coupling, which isn't checked, so those gaps are less sure.", "The layer is polar, so its ionisation energies and affinities are for its lower face and then its upper one, by the heights in its structure.", "The layer's other figures leave out spin–orbit coupling.", "The free layer keeps the order of spins that it has within the crystal, and no other was tried.", "The shortest contact between the crystal's layers is I–Br.", "The layer was relaxed with about 14 Å of vacuum between its images, keeping its symmetry, and wasn't tested for distortions or unstable vibrations. Its cell is converged to about 0.3% by its stress, with any steps made between relaxations in fixed cells.", "The space group and the ground state are the bulk crystal's, as are the sizes of the errors in the later notes, though their warnings about the method hold for the layer too.", "The remaining notes are on the crystal's structure and ground state.", "A partly filled 5f shell has several states in r²SCAN, and a calculation can end in one that is up to 0.1 eV per atom above the lowest, with another gap and another ranking of the magnetic orders.", "The ground state's moments on uranium are the spins alone, without the orbital moments that spin–orbit coupling brings. The real moments on uranium, and their order, may be quite different, or they may vanish.", "r²SCAN puts the filled 5f levels of uranium too high and the empty ones too low, so the real gap may be much wider than r²SCAN's, as it was by 1.5 to 2 eV in our tests of three dioxides.", "With spin–orbit coupling a gap in r²SCAN+rVV10 is usually too narrow, so it needn't be nearer the real one than the gap without.", "r²SCAN+rVV10 can choose the wrong magnetic order, or give one to a crystal that really has none."], "caution": "Some of these results are doubtful; see the notes after them.", "values": {"exfoliation_energy_meV_per_Å2": 14.4, "exfoliation_energy_meV_per_atom": 51, "layer_band_gap_eV": 1.0, "layer_gap_is_direct": null, "layer_least_direct_gap_eV": 1.02, "layer_least_direct_gap_at": "Γ", "layer_band_gap_hse06_eV": 2.22, "layer_band_gap_with_spin_orbit_eV": 0.88, "layer_ionisation_energy_eV": [4.26, 4.31], "layer_electron_affinity_eV": [3.26, 3.31], "layer_step_in_vacuum_level_eV": 0.05, "layer_magnetic_order": "antiferromagnetic", "layer_thickness_between_outermost_nuclei_Å": 4.14, "layer_strain_when_freed_percent": 0.0, "layer_spacing_in_the_crystal_Å": 7.41, "shortest_contact_between_layers_Å": 4.02}, "structure": {"free_layer": {"layer_group_in_its_standard_setting": "p3m1", "cell": {"a": 6.984, "b": 8.072, "gamma": 90.0}, "columns": ["element", "x", "y", "height_Å", "moment_within_its_sphere_μB"], "atoms": [["U", 0.1667, 0.25, -0.129, 2.34], ["U", 0.1667, 0.75, -0.129, -2.34], ["U", 0.6667, 0.0, -0.129, -2.34], ["U", 0.6667, 0.5, -0.129, 2.34], ["H", 0.3326, 0.0, -0.094, 0.0], ["H", 0.3326, 0.5, -0.094, 0.0], ["H", 0.8326, 0.25, -0.094, 0.0], ["H", 0.8326, 0.75, -0.094, 0.0], ["I", 0.4996, 0.25, 2.07, -0.01], ["I", 0.4996, 0.75, 2.07, 0.01], ["I", 0.9996, 0.0, 2.07, 0.01], ["I", 0.9996, 0.5, 2.07, -0.01], ["Br", 0.4996, 0.25, -2.07, -0.01], ["Br", 0.4996, 0.75, -2.07, 0.01], ["Br", 0.9996, 0.0, -2.07, 0.01], ["Br", 0.9996, 0.5, -2.07, -0.01]], "relaxed_in": "r²SCAN+rVV10"}, "bulk_crystal": {"cell": {"a": 4.034, "c": 22.236}, "sites": [["U", "3a", 0, 0, 0], ["H", "3a", 0, 0, 0.3317], ["I", "3a", 0, 0, 0.5678], ["Br", "3a", 0, 0, 0.7537]], "relaxed_in": "r²SCAN+rVV10", "starting_structure": "a calculated one from the Alexandria database"}}, "ground_state": {"method": "r²SCAN+rVV10", "program": "dft", "energy_above_hull_meV_per_atom": 1, "magnetic_order": "antiferromagnetic"}, "notes_on_the_results": {"notes": ["Those differ slightly, which adds to the error of any difference between the runs, and can by itself fail a check.", "The layer's gap comes out indirect, with its valence top at Y and its conduction bottom at Γ, but by under 0.1 eV, too little for the method to settle.", "In HSE06, by the DFT code, at the same positions and without spin–orbit coupling or a dipole correction, the layer's gap is 2.22 eV. The crystal's gap in HSE06 is 2.17 eV.", "In the DFT code's r²SCAN+rVV10, with no dipole correction, the layer's gap is 0.88 eV with spin–orbit coupling and 1.00 eV without. The run with the coupling was started with the spins along the layer's normal.", "The cell given is the layer's magnetic one, with 4 times the area of its chemical cell.", "The layer keeps about the crystal's gap, which suggests that its f electrons fill the same orbitals. If they don't, the exfoliation energy may be far off."]}, "run_times": {"this_property": ["r²SCAN+rVV10 single point, 6 runs (16 atoms, spin-polarised): from 1.9 min (100 k-points) to 9.2 min (12 k-points, cell with vacuum) on 16 vCPUs, summing to 35 min.", "r²SCAN+rVV10 relaxation in a fixed cell, 4 runs (16 atoms, spin-polarised): from 3.5 min to 15 min (both of those: 20 k-points, cell with vacuum, 4 steps) on 16 vCPUs, summing to 29 min.", "r²SCAN+rVV10 single point (16 atoms, 100 k-points, spin-polarised): 1.7 min on 16 vCPUs (Intel Xeon).", "r²SCAN+rVV10 single point with band energies, 5 runs (16 atoms, spin-polarised, cell with vacuum): from 4.3 min to 15 min (both of those: 12 k-points, bands at 46 k-points) on 16 vCPUs, summing to 49 min.", "HSE06 single point with band energies, 2 runs (16 atoms, 9 k-points, bands at 3 k-points, spin-polarised, cell with vacuum): 26 to 86 min each on 32 vCPUs (Intel Xeon).", "HSE06 single point with band energies, 2 runs (16 atoms, 20 k-points, bands at 3 k-points, spin-polarised): 13 to 55 min each on 16 vCPUs.", "PBEsol+U single point, with its SCF unconverged (16 atoms, 4 k-points, spin-polarised, cell with vacuum): 17 min on 4 vCPUs (Intel Xeon).", "PBEsol+U single point, 4 runs (16 atoms, spin-polarised): from 45 s (6 k-points) to 22 min (4 k-points, cell with vacuum) on 4 vCPUs (Intel Xeon), summing to 28 min.", "PBEsol+U search for the lowest filling of the orbitals, 2 runs (16 atoms, spin-polarised, light settings): 3.6 min (6 k-points) and 13 min (4 k-points, cell with vacuum) on 4 vCPUs (Intel Xeon).", "r²SCAN+rVV10+SOC single point with band energies, 2 runs (16 atoms, 9 k-points, cell with vacuum): 54 s (with a search for the band edges over many further k-points) and 3.0 min (bands at 12 k-points) on 16 vCPUs.", "Together these used 114 vCPU-hours."]}}